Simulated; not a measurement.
{"formula": "K2BaOsO5", "space_group": "Immm", "property": "orbital make-up of the electronic states", "method": {"name": "r²SCAN, with Löwdin's projections of the states", "program": "our DFT code", "known_error": "In our tests on 61 crystals, our DFT code and VASP agreed within 0.05 eV on a centre and 1 point on a share nine times in ten, but another choice of orbitals often changes a share by 10 to 60% of itself, and typically moves a centre by 0.1 eV, or by 0.3 for an early metal's d and 0.7 for a metal's p."}, "notes": ["Our DFT code projects the states on free atoms' orbitals, made orthogonal by Löwdin's method, and our own script averages over energy, so counts and shares are approximate.", "A shell's centre is the mean energy of the middle 80% of its filled states, over all its element's atoms, and its marks are the means around their 10% and 90% points. Its count includes its share of the bonds, so a formally empty shell has one too.", "What a shell has below the lowest energy that is counted, as in the 2s bands of N, O and F, is left out, so its count can be short.", "Energies are from the valence-band top, and states are counted down to −12 eV, or −17 for K 3p and Ba 5p. A shell may have gaps between its marks, so its centre is a mean and needn't be a level. Weight in a distant band can pull a mark far out, and the centre too.", "The shares of the highest filled and the lowest empty state are means over any states that are degenerate with them. Those within 0.3 eV can differ, since a flatter band nearby can outweigh that state.", "The rest of the states lies in shells that aren't named, such as most elements' outer s, or in no orbital, as between the atoms. Most metals' empty p shells aren't projected on, so their neighbours' counts and shares take in part of that weight.", "The empty d shell of Ba is projected on for the shares, and not for the counts.", "The d shell of Ba is wide enough to take in part of the neighbours' states, so its weight in the filled states can be too high.", "These states are calculated without spin–orbit coupling, which would split Ba 5p and Os 5d.", "The remaining notes are on the crystal's structure and ground state.", "The magnetic orders were compared without spin–orbit coupling, which is strong on Os, and can change which is lowest.", "r²SCAN can choose the wrong magnetic order, or give one to a crystal that really has none."], "caution": "The crystal's structure or ground state is in some doubt; see the notes after the results.", "structure": {"cell": {"a": 3.883, "b": 5.896, "c": 12.534}, "sites": [["K", "4i", 0, 0, 0.2812], ["Ba", "2b", 0, 0.5, 0.5], ["Os", "2d", 0.5, 0, 0.5], ["O", "2c", 0.5, 0.5, 0], ["O", "8l", 0, 0.2688, 0.1069]], "relaxed_in": "r²SCAN", "starting_structure": "a calculated one from the Alexandria database"}, "values": {"filled_shells": {"K 3p": {"electrons_per_atom": 5.9, "centre_eV": -13.34, "lower_mark_eV": -13.6, "upper_mark_eV": -13.2}, "Ba 5p": {"electrons_per_atom": 5.9, "centre_eV": -12.04, "lower_mark_eV": -12.2, "upper_mark_eV": -11.1}, "Os 5d": {"electrons_per_atom": 5.0, "centre_eV": -5.2, "lower_mark_eV": -7.0, "upper_mark_eV": -0.2}, "O 2p": {"electrons_per_atom": 5.0, "centre_eV": -3.23, "lower_mark_eV": -6.1, "upper_mark_eV": -1.5}}, "shares_within_0.3_eV_of_the_valence_band_top_percent": {"O 2p": 52, "Os 5d": 42, "Ba 5d": 3, "the rest": 3}, "shares_within_0.3_eV_of_the_conduction_band_bottom_percent": {"Os 5d": 48, "O 2p": 39, "Ba 5d": 7, "the rest": 6}, "shares_of_the_highest_filled_state_percent": {"O 2p": 59, "Os 5d": 38, "the rest": 3}, "shares_of_the_lowest_empty_state_percent": {"Os 5d": 50, "O 2p": 32, "Ba 5d": 11, "the rest": 7}}, "ground_state": {"method": "r²SCAN", "program": "our DFT code", "energy_above_hull_meV_per_atom": 0, "magnetic_order": "antiferromagnetic"}, "notes_on_the_results": {"notes": ["The highest energy at which K 3p holds most of the states is −13.12 eV, and the next band begins 0.80 eV above that. The highest energy at which Ba 5p holds most of the states is −11.72 eV, and the next band begins 2.80 eV above that.", "The remaining notes are on the crystal's structure and ground state.", "Without a U, the gap in r²SCAN of a compound with moments on an open d shell can be several times too narrow."]}, "run_times": {"this_property": ["Our DFT code, r²SCAN single point with density of states, 2 runs (18 atoms, 5×5×5 k-mesh, 900-point k-mesh for the density of states, spin-polarised): 29 to 61 s each on 16 vCPUs.", "Of these, the runs added for the analysis of the shells (methods run: r²SCAN) used 7.7 vCPU-minutes.", "Of these, the runs added for the analysis of the band edges (methods run: r²SCAN) used 16 vCPU-minutes.", "A calculation may also rest on runs that weren't added for it."]}}